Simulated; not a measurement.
{"formula": "Ba2CaCu2HgO6", "space_group": "P4/mmm", "property": "refractive index and optical absorption", "method": {"name": "r²SCAN by independent particles, moved to HSE06's gap, without excitons, local fields, phonons or spin–orbit coupling", "program": "our DFT code", "known_error": "We have no test on magnets, and in our tests on 54 other crystals with direct gaps over 1.2 eV, it missed the refractive index measured below the gap by 3% on average."}, "notes": ["The onsets share the error of HSE06's gap. In our tests on nine magnetic oxides of copper, HSE06's gap was always wider than the measured one, by 1.4 eV on average.", "The remaining notes are on the crystal's structure and ground state.", "r²SCAN can choose the wrong magnetic order, or give one to a crystal that really has none."], "caution": "Some of these results are doubtful; see the notes after them.", "structure": {"cell": {"a": 3.863, "c": 12.823}, "sites": [["Ba", "2g", 0, 0, 0.2706], ["Ca", "1a", 0, 0, 0], ["Cu", "2h", 0.5, 0.5, 0.1169], ["Hg", "1d", 0.5, 0.5, 0.5], ["O", "2h", 0.5, 0.5, 0.346], ["O", "4i", 0, 0.5, 0.1214]], "relaxed_in": "r²SCAN", "starting_structure": "a calculated one from the Materials Project"}, "values": {"refractive_index_at_long_wavelengths": 2.35, "electronic_permittivity": 5.51, "refractive_index_at_589_nm": 2.9, "refractive_index_at_589_nm_by_polarisation": {"across c": 3.16, "along c": 2.27}, "birefringence_at_long_wavelengths": 0.274, "birefringence_at_589_nm": 0.895, "abbe_number": null, "onset_of_direct_absorption_at_1_per_μm_eV": 2.4, "onset_above_band_gap_eV": 0.91, "onset_of_direct_absorption_at_10_per_μm_eV": 2.43, "direct_absorption_at_589_nm_per_μm": 0, "efficiency_of_an_ideal_solar_cell_0.5_μm_thick_by_direct_absorption_percent": 7.9}, "ground_state": {"method": "r²SCAN", "program": "our DFT code", "energy_above_hull_meV_per_atom": 0, "magnetic_order": "antiferromagnetic"}, "repeats": [{"of": "an absorption spectrum", "report": ["Where the record gives no value, any figure that this repeat has for it isn't a value either.", "Optical spectrum by independent particles, in VASP with r²SCAN, on the structure that r²SCAN relaxed in our DFT code, without excitons, local fields, phonons or spin–orbit coupling. It takes from our DFT code what the highest bands add to ε₁. VASP's own direct gap at our DFT code's k-point is 1.14 eV, against 1.16 in our DFT code. VASP's spectrum is moved to the first run's gaps in HSE06, which weren't repeated here. VASP's usual k-meshes left some of the spectrum's values unsettled, so they are all from a denser run.", "It gives: Kane energy of the transition across the least direct gap, 0.01 eV; photon energy at which absorption reaches 1 per μm, 2.45 eV; height of the onset of absorption above the band gap, 0.96 eV; absorption coefficient at 589 nm, 0.00 per μm; spread of the onset of absorption between polarisations, 0.11 eV; refractive index at 589 nm, 2.81; birefringence at 589 nm, 0.771; electronic permittivity by independent particles, 5.49; long-wave birefringence by independent particles, 0.261; limiting solar efficiency of a film 500 nm thick, 7.4%."]}], "notes_on_the_results": {"notes": ["Every transition is moved up by 1.23 eV, which makes the least direct gap 2.39 eV, as in HSE06. The band gap in HSE06 is 1.49 eV, and without phonons nothing is absorbed between the two.", "The transition across r²SCAN's least direct gap is weak: its Kane energy 2|p|²/m is 0.01 eV, as a mean over polarisations (0.02 across c and 0.00 along c). Several states lie at each end, and the Kane energy is summed over those at one end. The first transition at that point whose mean Kane energy is 1 eV or more lies 2.97 eV higher. But absorption is strong just above that gap, so the transition across the least direct gap doesn't describe the edge.", "Some polarisation reaches 1 per μm at 2.40 eV, and at 2.51 eV all of them do, a spread of 0.11 eV. By axis, it is first reached at 2.40 eV across c and 2.51 eV along c.", "Up to 9 eV, the mean ε₂, smoothed, has peaks of 13 at 2.6 eV, 2.5 at 4.4 eV, 3.1 at 5.6 eV and 4.6 at 7.6 eV.", "The mean index rises by 0.6822 from 656 to 486 nm, for an Abbe number of 2.8, which doesn't count, since the crystal absorbs at or near those wavelengths.", "Sunlight (AM1.5G) offers 29.3 mA/cm² above the band gap of 1.49 eV, of which a film 500 nm thick on a mirror, with no reflection at its front, absorbs 7.5 by direct transitions. With only the radiative loss of a perfect absorber with that gap, a film's efficiency would be 7.9%. With so indirect a gap a real film also absorbs with a phonon's help, as silicon does, and could be far more efficient. That is as uncertain as the absorption near the edge.", "The shift exceeds the gap that it corrects, so the strength of the absorption near the edge is uncertain. Where that absorption is strong, the index is uncertain too, even at long wavelengths. In a magnet one shift for all transitions is crude, and those within an ion's own shell, which colour many such crystals, are missing. If p, d or f levels of Hg form a band edge, spin–orbit coupling mixes them, which can brighten a weak or forbidden transition, though not one that parity forbids, and can shrink the spread between polarisations.", "The remaining notes are on the crystal's structure and ground state.", "Without a U, the gap in r²SCAN of a compound with moments on an open d shell can be several times too narrow."]}, "run_times": {"this_property": ["Our DFT code, HSE06 single point with band energies (24 atoms, 16 k-points, bands at 4 k-points, spin-polarised): 71 s on 16 vCPUs (AMD EPYC).", "Our DFT code, r²SCAN single point with independent-particle optics, 2 runs (24 atoms, 100 k-points, spin-polarised): 24 s (1 k-point for the optics, 62 empty bands) and 13 min (109 empty bands) on 16 vCPUs (AMD EPYC).", "Together these used 3.9 vCPU-hours."]}}